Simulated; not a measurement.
{"formula": "Na4NiRuO6", "space_group": "C2", "property": "effective masses", "method": {"name": "r²SCAN+U without spin–orbit coupling or phonons, as the bare bands' conductivity masses, averaged over each edge's carriers at 300 K", "program": "The DFT code and BoltzTraP2 26.3.1"}, "notes": ["A carrier's mass is the harmonic mean over directions.", "The distance to the next band is the least at one k-point, among the states within 0.1 eV of the edge.", "The moments are held in their order, which a real crystal may have lost at 300 K. Another order, even of nearly the same energy, can halve or double a heavy mass.", "Values are capped at 50 mₑ. A heavier mass is only rough, and the interpolation's noise can make it far too light.", "These masses can depend strongly on the U, and with the same U two codes differed by a quarter in one of our tests. Real carriers in such a crystal may hop as small polarons, which are left out.", "The remaining notes are on the crystal's structure and ground state.", "r²SCAN+U can choose the wrong magnetic order, or give one to a crystal that really has none."], "caution": "Some of these results are doubtful; see the notes after them.", "values": {"electron_mass_mₑ": 15, "electron_masses_by_direction_mₑ": {"at 9° from the normal to the ab plane": 9.1, "along b": 13, "at 9° from a": "over 50"}, "electron_density_of_states_mass_mₑ": 13, "effective_density_of_conduction_states_at_300_K_per_cm3": 1.1e+21, "distance_to_the_next_conduction_band_of_its_spin_eV": 0.73, "hole_mass_mₑ": 11, "hole_masses_by_direction_mₑ": {"at 9° from the normal to the bc plane": 6.8, "along b": 12, "at 9° from c": 31}, "hole_density_of_states_mass_mₑ": 17, "effective_density_of_valence_states_at_300_K_per_cm3": 1.8e+21, "distance_to_the_next_valence_band_of_its_spin_eV": 0.01}, "structure": {"cell": {"a": 5.37, "b": 9.128, "c": 5.62, "beta": 109.63}, "sites": [["Na", "2a", 0, 0, 0], ["Na", "2a", 0, 0.3165, 0], ["Na", "2a", 0, 0.6645, 0], ["Na", "2b", 0, 0.1571, 0.5], ["Ni", "2b", 0, 0.8203, 0.5], ["Ru", "2b", 0, 0.4856, 0.5], ["O", "4c", 0.1977, 0.6563, 0.7046], ["O", "4c", 0.2436, 0.4711, 0.3053], ["O", "4c", 0.238, 0.3452, 0.7177]], "relaxed_in": "r²SCAN+U (U = 2.4 eV on Ni)", "starting_structure": "a calculated one from the Open Quantum Materials Database"}, "ground_state": {"method": "r²SCAN+U", "program": "dft", "energy_above_hull_meV_per_atom": 25, "magnetic_order": "antiferromagnetic"}, "notes_on_the_results": {"notes": ["Electrons: 9.08 mₑ at 9° from the normal to the ab plane, 12.6 along b and 150 at 9° from a, with a harmonic mean of 15.3. Their density-of-states mass, with all bands and valleys, is 12.8 mₑ. At the edge's own wavevector, the next band of its spin lies 0.82 eV higher. Among the states within 0.1 eV of the edge, that vertical distance falls to about 0.73 eV.", "HSE06 puts a band edge in another valley, so the masses may differ from these.", "The gap of these bands, 0.55 eV, is well under HSE06's, 2.04, but HSE06 can overstate the gaps of such compounds, so either may be the nearer.", "The real crystal may be a metal, without these band edges.", "The magnetic cell is twice as large as the crystal's primitive cell. That folds the bands, so the next band can be the same one, brought from another wavevector.", "The remaining notes are on the crystal's structure and ground state.", "The crystal has moments on Ru, which has no U, and in our tests on such compounds the gap in r²SCAN+U was typically a third of HSE06's.", "The ground state leaves out spin–orbit coupling, which is strong on Ru, and can change or remove the moments, and with them the order and any gap."], "on_the_method": {"known_error": "We have no test on magnets or on bands as narrow as its electrons' and holes', whose masses depend strongly on the functional and the U, and whose real carriers often hop as small polarons."}}, "run_times": {"this_property": ["r²SCAN+U single point with band energies, 6 runs (24 atoms, 144 k-points, spin-polarised): from 17 s (bands at 16 k-points) to 2.2 min (bands at 288 k-points) on 16 vCPUs, summing to 6.8 min.", "BoltzTraP2, band interpolation and Boltzmann transport (24 atoms, 8 bands, 330 irreducible k-points): 6 s on 4 vCPUs (AMD EPYC).", "Together these used 1.8 vCPU-hours."]}}